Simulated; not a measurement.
{"formula": "Y2S3", "space_group": "Ia-3", "property": "Bader charges", "method": {"name": "r²SCAN+rVV10, with Bader's analysis of the density", "program": "our DFT code", "known_error": "In our tests on over 100 crystals, our DFT code's and VASP's mean charges of an element differed by 0.01 e in the median, and by about 0.3 e at most, in perchlorates, where our DFT code's match a calculation with all the electrons."}, "notes": ["A Bader charge is not an oxidation state: in a salt it's usually smaller, and in an alloy it also counts how the atoms share the space.", "Our own script averages the atoms' charges, and gives any maximum of the density on a bond between two like atoms of a non-metal or metalloid to those atoms.", "The remaining notes are on the crystal's structure and ground state.", "The gap in r²SCAN+rVV10 is typically 20 to 30% too narrow, by our tests."], "caution": "The crystal's structure or ground state is in some doubt; see the notes after the results.", "values": {"mean_charges_e": {"Y": 2.05, "S": -1.37}, "mean_basin_volumes_Å3": {"Y": 14.8, "S": 32.4}}, "structure": {"cell": {"a": 12.659}, "sites": [["Y", "8a", 0, 0, 0], ["Y", "24d", 0.2975, 0, 0.25], ["S", "48e", 0.0895, 0.1435, 0.6332]], "relaxed_in": "r²SCAN+rVV10", "starting_structure": "a guess, made by putting other elements into another crystal's structure, and relaxing or resizing it with learned potentials"}, "ground_state": {"method": "r²SCAN+rVV10", "program": "our DFT code", "energy_above_hull_meV_per_atom": 13, "magnetic_order": "none"}, "notes_on_the_results": {"notes": ["The remaining notes are on the crystal's structure and ground state.", "The crystal lies 13 meV per atom above another structure of this formula, one from the Materials Project in space group Pnma."]}, "run_times": {"this_property": ["Our DFT code, r²SCAN+rVV10 single point with Bader charges (40 atoms, 4×4×4 k-mesh): 30 s on 16 vCPUs (Intel Xeon)."]}}